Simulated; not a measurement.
{"formula": "W3Te2Se4", "space_group": "P3m1", "property": "electric field gradients and quadrupole couplings", "method": {"name": "r²SCAN+rVV10", "program": "dft", "known_error": "In our tests on 74 crystals, 83 quadrupole couplings of various elements lay typically 10% from the measured ones, and within 25% four times in five, though small ones can be far off."}, "notes": ["The gradients are for atoms at rest. Vzz is the tensor's principal value of largest size. A site's number counts its element's sites in the structure's order.", "Spin–orbit coupling is left out, which can move the gradients at and beside W and Te. In our tests it moved some heavy elements' by next to nothing, and Bi's in Bi₂Se₃ by over half.", "We haven't compared a gradient at W1, W2 and W3 with measurement, so the known error doesn't cover it.", "The remaining notes are on the crystal's structure and ground state.", "Without spin–orbit coupling, a narrow gap in r²SCAN+rVV10 of a compound of Sb, Te, Hg or Tl can be too wide as well as too narrow.", "With spin–orbit coupling a gap in r²SCAN+rVV10 is usually too narrow, so it needn't be nearer the real one than the gap without."], "values": {"sites": {"W1": {"Vzz_1e21_V_per_m2": -11.8, "asymmetry": 0.0}, "W2": {"Vzz_1e21_V_per_m2": -19.3, "asymmetry": 0.0}, "W3": {"Vzz_1e21_V_per_m2": -19.5, "asymmetry": 0.0}, "Te1": {"Vzz_1e21_V_per_m2": -15.1, "asymmetry": 0.0}, "Te2": {"Vzz_1e21_V_per_m2": -14.6, "asymmetry": 0.0}, "Se1": {"Vzz_1e21_V_per_m2": -9.7, "asymmetry": 0.0, "Vzz_axis": "along c"}, "Se2": {"Vzz_1e21_V_per_m2": -9.41, "asymmetry": 0.0, "Vzz_axis": "along c"}, "Se3": {"Vzz_1e21_V_per_m2": -10.0, "asymmetry": 0.0, "Vzz_axis": "along c"}, "Se4": {"Vzz_1e21_V_per_m2": -9.7, "asymmetry": 0.0, "Vzz_axis": "along c"}}}, "structure": {"cell": {"a": 3.373, "c": 20.928}, "sites": [["W", "1a", 0, 0, 0], ["W", "1a", 0, 0, 0.3598], ["W", "1b", "1/3", "2/3", 0.6708], ["Te", "1b", "1/3", "2/3", 0.0892], ["Te", "1b", "1/3", "2/3", 0.9108], ["Se", "1a", 0, 0, 0.5925], ["Se", "1a", 0, 0, 0.7492], ["Se", "1b", "1/3", "2/3", 0.2814], ["Se", "1b", "1/3", "2/3", 0.4381]], "relaxed_in": "r²SCAN+rVV10", "starting_structure": "a calculated one from the Alexandria database"}, "ground_state": {"method": "r²SCAN+rVV10", "program": "dft", "energy_above_hull_meV_per_atom": 50, "magnetic_order": "none"}, "notes_on_the_results": {"notes": ["By Löwdin's projections, Se1's p orbital along the axis of Vzz holds 1.52 electrons, and the two across it 1.38 each on average; Se3's p orbital along the axis of Vzz holds 1.53 electrons, and the two across it 1.38 each on average; Se4's p orbital along the axis of Vzz holds 1.52 electrons, and the two across it 1.39 each on average. These counts move charge from anions to cations, so they compare only between sites with like neighbours, and to about 0.03 electron. In our tests an imbalance of under 0.2 electron followed the gradient poorly."]}, "run_times": {"this_property": ["r²SCAN+rVV10 single point with electric field gradients (9 atoms, 242 k-points): 26 s on 4 vCPUs (AMD EPYC).", "r²SCAN+rVV10 single point (9 atoms, 242 k-points): 37 s on 4 vCPUs (AMD EPYC).", "Together these used 4.2 vCPU-minutes."]}}